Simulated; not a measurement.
{"film": "NiAl", "face": "NiAl(110)", "precursor": "Ni(acac)2", "co_reactants": ["Al(C2H5)3"], "abbreviations": {"Hacac": "acetylacetone (enol), C5H8O2", "acac": "acetylacetonate, C5H7O2"}, "about": "A calculated cycle of thermal atomic layer deposition (ALD), in growth on one face of the film itself, so it says nothing of nucleation on another material. Its values are calculated, and use a measurement only where they say so. The precursor and the process may never have been tried, and volatility wasn't calculated. * marks an adsorbed species, (g) a gas and (s) a solid. Formulas show which atoms are joined, and no multiple bonds.", "caveat": "In rev-vdW-DF2's tests of this slab with Cl, CO and an adatom, a finer k-mesh than the energies' moved an energy of adsorption by up to 0.02 eV (1.2%), a wider cell (where the site was the same) by 0.01 eV (1.1%), and more held layers by 0.04 eV (2.9%), where the percentages are of those energies' mean size.", "series": ["Thermal ALD on NiAl(110) with Al(C2H5)3, in which the metal's precursor changes", "Thermal ALD on NiAl(110) from Ni(acac)2, in which the co-reactant changes", "Thermal ALD from Ni(acac)2 and Al(C2H5)3, in which the film or its face changes"], "conditions": "Ni(acac)2 at 10 Pa for 2 s, then Al(C2H5)3 at 100 Pa for 10 s, each followed by 5 s in vacuum. Single Al(C2H5)3 units are in equilibrium with larger molecules, which are taken to land as such units with no barrier.", "method": {"slab": "The slab was cut from the crystal at rev-vdW-DF2's lattice (a = 2.881 Å), and is 6.2 Å thick, with its lowest 50% of atoms held and Al and Ni outermost. In rev-vdW-DF2 it had the lowest surface energy of 8 endings of 5 low-index faces that aren't polar, each in its smallest cell, at chemical potentials midway between those of the film's equilibria with its two neighbouring solids.", "dft": "Plane-wave PAW DFT in our DFT code. Each adsorbed fragment and each step was calculated alone on a slab about 11 to 14 Å wide. Learned potentials proposed poses and paths, and rev-vdW-DF2 gave the structures and the adsorbates' harmonic vibrations. r²SCAN+rVV10, optB88-vdW and RPBE are single points on those. optB88-vdW is close kin to rev-vdW-DF2, so their agreement shows little. RPBE has no dispersion, and can leave a molecule unbound on those structures, which acts as a false barrier to its landing, so its kinetics means little for bulky precursors.", "network": "The steps were listed by rule: the loss of each ligand, the scissions of small fragments, chosen transfers of H and of ligands, and the ways to volatile products. A step outside that list may be faster. A metal complex or silane that any of our cycles doses is taken only in the pose in which it lands, even where a step makes it on the face. Some have a form that is lower by 0.2 to about 2 eV, so such a step can be far too slow. A larger ligand breaks down only by the one or two routes that a rough search with the learned potential PET-MAD found easiest, and takes H in one order. That choice matters: for one Ru precursor, adding other cycles' carbon fragments cut the growth 7 to 600 times, and the precursor's own deposition thousands of times. The co-reactant by itself runs on all this cycle's steps, which depend on the precursor's ligands, so its own deposit, and whether growth counts as self-limited, can differ greatly between cycles on one face.", "rates": "Harmonic transition-state theory, on the adsorbates' own modes less a saddle's lowest, with those under 50 cm⁻¹ raised to that, and ideal gases with their full entropy. There's no tunnelling, and equivalent paths count once. Diffusion and a molecule's landing in its adsorbed state are assumed to have no barrier. An atom joins or leaves a solid, with no barrier, as a bare adatom. On a flat face a lone one usually lies well above the solid, so the last ligand may leave more easily at a real step or island. A metal atom can also do so with one of the face's O, as at a kink, and in a further run with one halogen. Either can give etching, which may or may not be real. Where DFT's layers of a compound film's own elements, or of Al or Zn, gather into islands, atoms also pass straight between those and the solids, which can speed etching as well as growth, though a step's values are a lone adatom's. Other atoms first have to leave theirs.", "simulation": "Our own mean-field rate equations, with 15 sites a nm² and nothing fitted to measurements, ran from the clean face for up to 100 cycles. Residues can go on building up for thousands, so even a growth that isn't marked as still changing may later fall, or stop. By-products never return, one with a metal, Si or B but no C or H leaves no faster than its vapour pressure in that functional allows (where it isn't also a reactant, and the calculated solids and 100 Pa of O2 can make it up; RPBE's is often many powers of ten above the others', and can give false etching), and the face keeps its structure. In a cycle, residues stay on top and block the face, and a solid that their chemical potentials favour is only noted. The precursor was also run by itself, on the steps that all its cycles on this face share, and once more with its metal's carbides, nitrides, oxides and phosphides free to grow and one atomic layer of the film within reach. Any carbon of its own can also become graphite, with no barrier, in a third such run, and in no other. In those three its own O, and its N except on a nitride, are crowded as its other fragments are. No other solid has a surface of its own, so the model can miss the growth of an oxide that ends a real window. The cycles ended sooner only where they repeated exactly, or were very slow to integrate. Any others are marked as still changing if their deposit varied by over 5% plus 0.005 atoms a nm² in the last 30, unless they swing. A swing's mean can depend on the time steps. The metal and each calculated compound of the film's two elements can grow, with no barrier to nucleation or to mixing, though a bare metal atom reaches a compound only through its pure solid, and one atomic layer of the earlier film can react in each cycle, or in the whole of a reactant's run by itself. Many windows rest on that depth. Bare foreign adatoms that are under 1e-20 a site name no solid, unless the face also holds islands of them, or bare carbon chains.", "crowding": "A fragment's binding weakens as in DFT's layers of it, or of one with the same two or more atoms other than H, and steeply beyond the densest, which a small cell can make too sharp for a large ligand. Any other, and NH3, is raised by the layer's spreading pressure times its van der Waals footprint, and if it's volatile by at most its binding. Any attraction in DFT's layers is left out, unless single atoms gather into islands. A gas with a calculated vapour pressure counts as volatile above 1e-4 Pa, a sharp switch that can itself start or stop the growth. Only this cycle's own layers lend their curves, so another cycle on this face may crowd the same fragment differently. A molecule that may lie on top of the layer takes almost no room, so one that evaporates slowly can pile up past a layer. A metal complex's saddle is raised as its reactants are, and any other by the mean of its two sides. There are no hydrogen bonds between unlike species, so NH3 and H2O are hindered too much. In 5678 of our rev-vdW-DF2 calculations of a fragment or a saddle in a layer of another, made after this rule was chosen, the mean rise was 0.52 eV, and 0.80 eV by this rule, whose mean error was 0.50 eV (77% of the rises' mean size). 40% of those layers were of O, CO, Cl or F, and 75% on pure metals. A full layer can jam, since a step's products need their whole size in it, which can give a false lack of growth. Growth can be very sensitive to those sizes: making one residue 7% smaller cut one cycle's a hundredfold, and giving fragments that differ only in H their own sizes, in place of one, moved some onsets by over 200 K, in several functionals alike. The model also assumes that H crowds only H, that bare metal atoms crowd only each other, that a co-reactant's own O, N, halogen, Si, B, Al or Zn species crowd only each other (but for O beside a halide or oxide precursor), and that all the rest crowd each other. In DFT's layers those groups do crowd each other. The assumption stands in for a real layer's defects and for reactions on top of it, so the groups' amounts can add up to more than a real face holds. One further run has a single group. Where a layer was calculated in two cells, and its lone fragment binds more strongly in the wider one than in the narrower, that gain is left out, as is any smaller repulsion."}, "checks_against_measurements": ["This model missed our pass mark against published processes (70% of each outcome right, and temperatures within 50 K, better than guessing their median and 75% in order). So did an earlier version, whose cases guided its changes. It ran at its own doses, on flat faces, and is fitted to no case, but wasn't built blind to any. Growth counted, self-limited or not, at any temperature that the paper tried, unless one foreign solid stayed favoured. The figures are rev-vdW-DF2's. Its new cases are too few for a pass. Of 6 processes that grew the metal, it grew it in 3, but all of those are just old cases with one more dose. In 6 that grew an oxide or a nitride, it grew no metal, but nothing else either. For 7 precursors, its temperatures of decomposition were a mean 219 K from the published ones (42% of the absolute temperature; +162 K with its sign), or 120 K (23%; +40 K) if their carbon can become graphite, against 85 K for guessing their median. Many of the published ones are only upper bounds, and one is disputed. On the old cases, which are no test of the changes, it grew the metal in 19 of the 24 that did (RPBE in 4, and rev-vdW-DF2 in 2 if every adsorbate crowds every other), and wrongly in 3 of the 11 that didn't. It was off by 78 K (16%; +58 K) in 18 lowest reported temperatures of growth, against 47 K for guessing, and by 267 K (50%; +255 K) in 8 of decomposition, or 126 K (24%; +37 K) with graphite, against 86 K. Temperatures outside 50 to 650 °C count as those ends, and without graphite 9 of the 15 precursors didn't decompose below 650 °C. Most of the processes that grew the metal burn the ligands of Ru, Rh or Ir, and none confirms the model's growth from a chloride, or of a silicide or an aluminide.", "Against the tabulated enthalpies of 26 whole reactions of 12 precursors (halides, carbonyls and RuO₄), for each molecule of precursor, the mean absolute error was 1.57 eV (47% of the mean size) in rev-vdW-DF2, 1.59 (47%) in r²SCAN+rVV10, 1.94 (57%) in optB88-vdW and 1.76 (52%) in RPBE. Every one was too far uphill in every method, so the methods' spread doesn't show this error. VASP repeated three of them in all but RPBE, and was a further 0.05 to 0.36 eV uphill (2% to 13% of the error). In rev-vdW-DF2, 93 differences between them of over 0.3 eV (5.1 on average) were 15% off, and 95% had the right sign. So rev-vdW-DF2 missed our pass mark (0.5 eV and 15%). For 3 that burn two precursors' ligands, the mean absolute error was 5.53 eV (8.9% of the mean size) in rev-vdW-DF2, 4.46 (7.1%) in r²SCAN+rVV10, 5.67 (9.1%) in optB88-vdW and 4.88 (7.8%) in RPBE. So rev-vdW-DF2 missed our pass mark (the same).", "Against 15 barriers of small molecules on Ru, Rh, Ir and NiAl, derived from measurements (three are those of functionals that match molecular beams, one of them RPBE), the mean absolute error was 0.41 eV (46% of the mean size) in rev-vdW-DF2, 0.50 (55%) in r²SCAN+rVV10, 0.35 (39%) in optB88-vdW and 0.16 (18%) in RPBE. On average rev-vdW-DF2 put the 7 from the gas 0.56 eV (77%) too low, the 5 splittings on the surface 0.29 eV (31%) too low and the 3 recombinations 0.28 eV (22%) too high. In rev-vdW-DF2, 29 differences between them of over 0.2 eV (0.87 on average) were 58% off, and 86% had the right sign. So rev-vdW-DF2 missed our pass mark (0.2 eV and 25%, with differences under 50% off and 85% right in sign). RPBE met it. Trends between faces are barely tested. No measured case had a halogen, a precursor or a large ligand, or was on Mo or a silicide.", "Against 9 binding energies of H, O and small molecules on Ru, Rh and Ir, derived from measurements, the mean absolute error was 0.33 eV (29% of the mean size) in rev-vdW-DF2, 0.49 (43%) in r²SCAN+rVV10, 0.33 (29%) in optB88-vdW and 0.29 (25%) in RPBE. In rev-vdW-DF2, all of them were too strong. RPBE's error is mostly that of NH₃ and two alkanes, which it binds too weakly or not at all. In rev-vdW-DF2, 7 differences between them of over 0.2 eV (0.61 on average) were 25% off, and 100% had the right sign. So rev-vdW-DF2 missed our pass mark (0.2 eV and 25%, with differences under 50% off and 85% right in sign). Trends between faces are barely tested. No measured case had a halogen, a precursor or a large ligand, or was on Mo or a compound."], "this_network": {"fragments": 65, "steps": {"with a saddle": 89, "with no saddle on their lowest proposed path": 3, "with an estimated top": 1, "dropped, since a fragment of theirs falls apart by itself": 1}, "layers": 14}, "how_steps_are_given": "Each functional's list is the reaction energy and the barrier (electronic, in eV), and log10 of the rate constant per second at 200, 300 and 400 °C. All are for the bare face, and count from reactants that lie apart, so crowding changes them. A rate is the constant times each reactant's coverage, and a landing's is for one site at its dose's pressure. The bonds and the prefactor are rev-vdW-DF2's, and the prefactor goes with the electronic barrier at 300 °C. The lists of fastest steps rank only scissions, chosen transfers and desorption, and not additions or most other reverse steps, which may be faster.", "cycle": {"simulation": "rev-vdW-DF2's at 225 °C", "outcome": "self-limited growth, off the film's composition, with solid C favoured", "its last cycle's balance for each Ni atom, to two figures, without traces but with side reactions, which an endless supply of gas can make huge": "0.085 NiAl(s) + Ni(acac)2(g) + 2.5 Al(C2H5)3(g) → 0.21 Ni5Al3(s) + 2 Al(C2H5)2(acac)(g) + 3.4 C2H4(g) + 0.27 C2H2(g) + 2.1 H2(g)", "route": "One closed route along that cycle's net flows, for one unit of Ni5Al3. Others run beside it, so its net reaction needn't be the balance.", "net": {"reaction": "5 Ni(acac)2(g) + 13 Al(C2H5)3(g) → Ni5Al3(s) + 10 Al(C2H5)2(acac)(g) + 19 C2H4(g) + 19/2 H2(g)", "electronic energy, and free energy at 200, 300 and 400 °C with each gas at 1 bar, in eV": {"rev-vdW-DF2": [-10.47, -24.82, -27.3, -29.75], "r²SCAN+rVV10": [-8.81, -23.16, -25.63, -28.09], "optB88-vdW": [-10.65, -25.0, -27.48, -29.93], "RPBE": [-9.83, -24.17, -26.65, -29.11]}, "agreement": "The functionals agree on the sign at 300 °C, where they differ by up to 1.85 eV, or 7% of its mean size.", "by_other_methods": {"about": "Enthalpy at 298 K, partly from measurement. The gases and the solid's free atoms are in each method, in Gaussians, with rev-vdW-DF2's vibrations. The atoms condense by their elements' measured enthalpies of sublimation (CRC Handbook, 2000), and a compound forms from its elements in rev-vdW-DF2. It has no spin–orbit coupling, whose lowering of a heavy atom would put deposition further downhill. No rate or simulation uses it. Against the tabulated enthalpies of 12 reductions of gaseous halides and oxides by H₂, the mean absolute error was 0.46 eV (20% of the mean size) in ωB97M-V, 0.55 (23%) in ωB97M(2) and 0.35 (15%) in CCSD(T). So ωB97M-V missed our pass mark (0.5 eV and 15%). On the 26 reactions by which the slabs' methods were checked, the mean absolute error was 0.72 eV (21% of the mean size) in ωB97M-V, 0.85 (25%) in ωB97M(2) and 0.32 (9.4%) in CCSD(T). On the 3 that burn ligands, the mean absolute error was 1.68 eV (2.7% of the mean size) in ωB97M-V, 1.68 (2.7%) in ωB97M(2) and 0.32 (2.1%) in CCSD(T) (on the 1 that gave a value). No scored case had Rh or Ir. The double hybrid ωB97M(2) can break down on Ni and Co complexes: it gives 4.0 eV for Ni(CO)4 → Ni + 4 CO, over twice CCSD(T)'s 1.9. No scored case had Co.", "enthalpy_at_25_°C_eV": {"CCSD(T)": -12.79, "ωB97M-V": -13.66, "ωB97M(2)": -9.99}}}, "doses": [{"dose": "Ni(acac)2", "sum": "15/2 NiAl(s) + 5 Ni(acac)2(g) + 10 Al(C2H5)* → 5/2 Ni5Al3(s) + 10 Al(C2H5)(acac)*", "steps": [{"step": "Ni(acac)2(g) → Ni(acac)2*", "times": "5", "rev-vdW-DF2": [-1.77, 0.0, 3.7, 3.7, 3.6], "r²SCAN+rVV10": [-2.35, 0.0, 3.7, 3.7, 3.6], "optB88-vdW": [-2.03, 0.0, 3.7, 3.7, 3.6], "RPBE": [0.06, 0.06, -2.0, -1.8, -1.6]}, {"step": "Ni(acac)2* → Ni(acac)* + acac*", "times": "5", "note": "Its lowest proposed path had no saddle. Any further barrier is the height of a pose on that path over the lowest one.", "rev-vdW-DF2": [-0.66, 0.27, 10.7, 11.3, 11.7], "r²SCAN+rVV10": [-0.26, 0.33, 10.1, 10.8, 11.2], "optB88-vdW": [-0.64, 0.24, 11.0, 11.5, 11.9], "RPBE": [-0.87, 0.38, 9.5, 10.3, 10.8], "log10_prefactor": 13.6}, {"step": "Ni(acac)* → Ni* + acac*", "times": "5", "rev-vdW-DF2": [0.27, 6.1, 7.3, 8.2], "r²SCAN+rVV10": [0.62, 1.03, 2.3, 4.2, 5.5], "optB88-vdW": [0.2, 0.6, 6.9, 7.9, 8.7], "RPBE": [0.46, 0.93, 3.3, 5.0, 6.2], "bonds_at_the_saddle": "Ni–O 2.27 Å", "log10_prefactor": 13.2}, {"step": "Al(C2H5)* + acac* → Al(C2H5)(acac)*", "times": "10", "rev-vdW-DF2": [-0.85, 0.26, 9.9, 10.3, 10.7], "r²SCAN+rVV10": [-0.85, 0.36, 8.8, 9.4, 9.9], "optB88-vdW": [-0.86, 0.24, 10.1, 10.5, 10.8], "RPBE": [-0.79, 0.49, 7.4, 8.3, 9.0], "bonds_at_the_saddle": "Al–O 2.70 Å", "log10_prefactor": 12.6}, {"step": "Ni* → Ni(s)", "times": "5", "reaction_energy_eV": {"rev-vdW-DF2": -0.96, "r²SCAN+rVV10": -1.2, "optB88-vdW": -0.92, "RPBE": -0.87}}, {"step": "5/2 NiAl(s) → 1/2 Ni5Al3(s) + Al*", "times": "5", "reaction_energy_eV": {"rev-vdW-DF2": 1.19, "r²SCAN+rVV10": 1.42, "optB88-vdW": 1.12, "RPBE": 1.33}}, {"step": "Ni(s) + Al* → NiAl(s)", "times": "5", "reaction_energy_eV": {"rev-vdW-DF2": -1.5, "r²SCAN+rVV10": -1.62, "optB88-vdW": -1.43, "RPBE": -1.6}}]}, {"dose": "Al(C2H5)3", "sum": "3/2 Ni5Al3(s) + 10 Al(C2H5)(acac)* + 13 Al(C2H5)3(g) → 15/2 NiAl(s) + 10 Al(C2H5)2(acac)(g) + 10 Al(C2H5)* + 19 C2H4(g) + 19/2 H2(g)", "steps": [{"step": "Al(C2H5)3(g) → Al(C2H5)3*", "times": "13", "rev-vdW-DF2": [-1.2, 0.0, 4.9, 4.8, 4.8], "r²SCAN+rVV10": [-1.37, 0.0, 4.9, 4.8, 4.8], "optB88-vdW": [-1.25, 0.0, 4.9, 4.8, 4.8], "RPBE": [0.16, 0.16, -3.0, -2.5, -2.1]}, {"step": "Al(C2H5)3* → Al(C2H5)2* + C2H5*", "times": "13", "rev-vdW-DF2": [-0.11, 11.1, 11.5, 11.8], "r²SCAN+rVV10": [-0.06, 0.19, 11.3, 11.7, 11.9], "optB88-vdW": [-0.11, 0.27, 10.5, 11.0, 11.3], "RPBE": [-0.32, 0.26, 10.6, 11.1, 11.4], "bonds_at_the_saddle": "Al–C 3.17 Å", "log10_prefactor": 13.4}, {"step": "Al(C2H5)2* → Al(C2H5)* + C2H5*", "times": "13", "rev-vdW-DF2": [0.32, 0.43, 7.0, 7.8, 8.3], "r²SCAN+rVV10": [0.33, 0.35, 7.9, 8.5, 8.9], "optB88-vdW": [0.32, 0.47, 6.6, 7.4, 8.0], "RPBE": [0.27, 0.61, 5.0, 6.1, 6.9], "bonds_at_the_saddle": "Al–C 3.11 Å", "log10_prefactor": 11.5}, {"step": "Al(C2H5)* → Al* + C2H5*", "times": "3", "rev-vdW-DF2": [1.25, 1.41, -2.5, 0.0, 1.8], "r²SCAN+rVV10": [1.5, 1.6, -4.6, -1.7, 0.4], "optB88-vdW": [1.2, 1.41, -2.5, 0.1, 1.9], "RPBE": [1.52, 1.84, -7.1, -3.8, -1.4], "bonds_at_the_saddle": "Al–C 3.06 Å", "log10_prefactor": 12.4}, {"step": "Al(C2H5)(acac)* + C2H5* → Al(C2H5)2(acac)*", "times": "10", "rev-vdW-DF2": [0.08, 0.88, -0.3, 1.3, 2.3], "r²SCAN+rVV10": [-0.07, 0.66, 2.0, 3.2, 3.9], "optB88-vdW": [0.12, 1.03, -1.8, 0.0, 1.2], "RPBE": [1.02, 2.05, -12.7, -9.0, -6.5], "bonds_at_the_saddle": "Al–C 2.87 Å", "log10_prefactor": 9.0}, {"step": "Al(C2H5)2(acac)* → Al(C2H5)2(acac)(g)", "times": "10", "rev-vdW-DF2": [1.07, 1.07, 9.6, 11.6, 12.9], "r²SCAN+rVV10": [1.34, 1.34, 6.8, 9.2, 10.9], "optB88-vdW": [1.14, 1.14, 8.9, 11.0, 12.4], "RPBE": [-1.31, 0.0, 13.0, 13.1, 13.1], "log10_prefactor": 21.0}, {"step": "C2H5* → C2H4* + H*", "times": "19", "rev-vdW-DF2": [0.06, 0.78, 5.2, 6.5, 7.3], "r²SCAN+rVV10": [-0.15, 0.64, 6.7, 7.7, 8.4], "optB88-vdW": [0.21, 0.94, 3.5, 5.0, 6.1], "RPBE": [0.27, 0.94, 3.5, 5.0, 6.1], "bonds_at_the_saddle": "C–H 1.50 Å", "log10_prefactor": 13.3}, {"step": "C2H4* → C2H4(g)", "times": "19", "rev-vdW-DF2": [0.49, 0.49, 11.4, 12.1, 12.6], "r²SCAN+rVV10": [0.65, 0.65, 9.7, 10.7, 11.4], "optB88-vdW": [0.44, 0.44, 12.0, 12.6, 13.0], "RPBE": [-0.11, 0.0, 13.0, 13.1, 13.1], "log10_prefactor": 16.5}, {"step": "2 H* → H2*", "times": "19/2", "note": "Its top is the highest of several saddles.", "rev-vdW-DF2": [0.57, 0.78, 5.4, 6.9, 7.9], "r²SCAN+rVV10": [0.86, 0.87, 4.4, 6.1, 7.3], "optB88-vdW": [0.44, 0.78, 5.5, 7.0, 8.0], "RPBE": [0.36, 0.74, 5.8, 7.3, 8.3], "bonds_at_the_saddle": "H–H 1.26 Å", "log10_prefactor": 13.8}, {"step": "H2* → H2(g)", "times": "19/2", "rev-vdW-DF2": [0.04, 0.04, 11.8, 11.7, 11.6], "r²SCAN+rVV10": [0.04, 0.04, 11.8, 11.7, 11.6], "optB88-vdW": [0.05, 0.05, 11.6, 11.6, 11.5], "RPBE": [-0.01, 0.0, 12.3, 12.1, 11.9], "log10_prefactor": 12.0}, {"step": "1/2 Ni5Al3(s) + Al* → 5/2 NiAl(s)", "times": "3", "reaction_energy_eV": {"rev-vdW-DF2": -1.19, "r²SCAN+rVV10": -1.42, "optB88-vdW": -1.12, "RPBE": -1.33}}]}]}, "competing_reactions": {"fastest_steps_of_each_reactant_and_ligand": {"Ni(acac)2*": [{"step": "Ni(acac)2* → Ni(acac)* + acac*", "values": "as above"}, {"step": "Ni(acac)2* + H* → Ni(acac)* + Hacac*", "note": "Its top isn't a converged saddle, but is held where a learned potential's was.", "rev-vdW-DF2": [0.13, 0.79, 2.8, 4.5, 5.7], "r²SCAN+rVV10": [0.53, 1.47, -4.4, -1.4, 0.6], "optB88-vdW": [0.3, 0.83, 2.4, 4.1, 5.4], "RPBE": [0.54, 1.06, -0.1, 2.1, 3.6], "log10_prefactor": 11.5}, {"step": "Ni(acac)2* → Ni(acac)2(g)", "rev-vdW-DF2": [1.77, 1.77, -0.8, 2.4, 4.6], "r²SCAN+rVV10": [2.35, 2.35, -6.9, -2.7, 0.3], "optB88-vdW": [2.03, 2.03, -3.6, 0.1, 2.6], "RPBE": [-0.06, 0.0, 13.0, 13.1, 13.1], "log10_prefactor": 17.9}], "Al(C2H5)3*": [{"step": "Al(C2H5)3* → Al(C2H5)2* + C2H5*", "values": "as above"}, {"step": "Al(C2H5)3* → Al(C2H5)3(g)", "rev-vdW-DF2": [1.2, 1.2, 6.4, 8.5, 9.9], "r²SCAN+rVV10": [1.37, 1.37, 4.5, 6.9, 8.6], "optB88-vdW": [1.25, 1.25, 5.8, 8.0, 9.5], "RPBE": [-0.16, 0.0, 13.0, 13.1, 13.1], "log10_prefactor": 19.0}], "acac*": [{"step": "acac* → CH3C(O)CC(CH3)O* + H*", "rev-vdW-DF2": [-0.05, 0.6, 7.0, 7.9, 8.5], "r²SCAN+rVV10": [-0.19, 0.53, 7.8, 8.5, 9.1], "optB88-vdW": [0.07, 0.75, 5.4, 6.6, 7.4], "RPBE": [0.21, 0.84, 4.4, 5.8, 6.7], "bonds_at_the_saddle": "C–H 1.59 Å", "log10_prefactor": 13.2}, {"step": "acac* → CH3CCHC(CH3)O* + O*", "rev-vdW-DF2": [-0.13, 0.59, 5.8, 6.7, 7.4], "r²SCAN+rVV10": [-0.24, 0.52, 6.5, 7.3, 7.9], "optB88-vdW": [-0.11, 0.58, 5.9, 6.9, 7.5], "RPBE": [0.7, 1.25, -1.3, 0.9, 2.5], "bonds_at_the_saddle": "C–O 2.04 Å", "log10_prefactor": 11.9}], "C2H5*": [{"step": "C2H5* → CH3CH* + H*", "rev-vdW-DF2": [0.35, 0.78, 5.6, 6.9, 7.7], "r²SCAN+rVV10": [0.12, 6.9, 7.9, 8.6], "optB88-vdW": [0.5, 0.88, 4.5, 5.9, 6.9], "RPBE": [0.62, 1.0, 3.3, 5.0, 6.1], "bonds_at_the_saddle": "C–H 1.88 Å", "log10_prefactor": 13.7}, {"step": "C2H5* → C2H4* + H*", "values": "as above"}, {"step": "C2H5* → CH2* + CH3*", "rev-vdW-DF2": [0.75, 1.4, -1.8, 0.6, 2.4], "r²SCAN+rVV10": [0.45, 1.27, -0.5, 1.7, 3.3], "optB88-vdW": [0.91, 1.53, -3.2, -0.5, 1.4], "RPBE": [1.13, 1.62, -4.2, -1.3, 0.7], "bonds_at_the_saddle": "C–C 2.12 Å", "log10_prefactor": 12.9}]}, "the_precursor_alone": {"about": "One dose and purge of the precursor on the clean face at 400 °C, in rev-vdW-DF2's simulation.", "gases_given_off_less_taken_up_per_nm2": {"H2(g)": 4.3, "CH3CCH(g)": 1.5, "Ni(acac)2(g)": -1.4, "CH3CCC(CH3)O(g)": 0.63}, "left_on_each_nm2": {"O*": 5.0, "C2*": 1.3}, "one_of_its_routes": "3/2 NiAl(s) + Ni(acac)2(g) → 1/2 Ni5Al3(s) + 2 CH3CCC(CH3)O(g) + H2(g) + 2 O*", "steps": [{"step": "Ni(acac)2(g) → Ni(acac)2*", "values": "as above"}, {"step": "Ni(acac)2* → Ni(acac)* + acac*", "values": "as above"}, {"step": "Ni(acac)* → Ni* + acac*", "values": "as above"}, {"step": "acac* → CH3C(O)CC(CH3)O* + H*", "times": "2", "values": "as above"}, {"step": "CH3C(O)CC(CH3)O* → CH3CCC(CH3)O* + O*", "times": "2", "rev-vdW-DF2": [-0.26, 0.65, 6.2, 7.3, 8.1], "r²SCAN+rVV10": [-0.39, 0.66, 6.2, 7.3, 8.1], "optB88-vdW": [-0.27, 0.68, 6.0, 7.1, 7.9], "RPBE": [0.07, 0.99, 2.7, 4.4, 5.6], "bonds_at_the_saddle": "C–O 1.81 Å", "log10_prefactor": 13.1}, {"step": "CH3CCC(CH3)O* → CH3CCC(CH3)O(g)", "times": "2", "rev-vdW-DF2": [2.66, 2.66, -8.1, -3.3, 0.1], "r²SCAN+rVV10": [2.99, 2.99, -11.6, -6.1, -2.3], "optB88-vdW": [2.63, 2.63, -7.7, -3.0, 0.4], "RPBE": [1.26, 1.26, 6.9, 9.1, 10.7], "log10_prefactor": 20.2}, {"step": "2 H* → H2*", "values": "as above"}, {"step": "H2* → H2(g)", "values": "as above"}, {"step": "Ni* → Ni(s)", "values": "as above"}, {"step": "5/2 NiAl(s) → 1/2 Ni5Al3(s) + Al*", "times": "3/5", "values": "as above"}, {"step": "2/3 Ni(s) + Al* → 1/3 Ni2Al3(s)", "times": "3/2", "reaction_energy_eV": {"rev-vdW-DF2": -1.22, "r²SCAN+rVV10": -1.33, "optB88-vdW": -1.2, "RPBE": -1.33}}, {"step": "5/9 Ni2Al3(s) → 2/9 Ni5Al3(s) + Al*", "times": "9/10", "reaction_energy_eV": {"rev-vdW-DF2": 0.91, "r²SCAN+rVV10": 1.05, "optB88-vdW": 0.9, "RPBE": 1.02}}]}, "by_thermodynamics": {"about": "Each reactant's most favourable overall reaction by itself or with the film, whatever its rate, among the calculated solids and this network's gases, by rev-vdW-DF2's free energy at 300 °C.", "Ni(acac)2": {"reaction": "49/6 NiAl(s) + Ni(acac)2(g) → 11/6 Ni5Al3(s) + 4/3 Al2O3(s) + 13/2 C(s) + 7/2 CH4(g)", "electronic energy, and free energy at 200, 300 and 400 °C with each gas at 1 bar, in eV": {"rev-vdW-DF2": [-14.04, -14.95, -15.09, -15.22], "r²SCAN+rVV10": [-14.56, -15.47, -15.61, -15.74], "optB88-vdW": [-14.87, -15.79, -15.92, -16.05], "RPBE": [-11.12, -12.04, -12.17, -12.3]}, "agreement": "The functionals agree on the sign at 300 °C, where they differ by up to 3.75 eV, or 26% of its mean size."}, "Al(C2H5)3": {"reaction": "2 NiAl(s) + Al(C2H5)3(g) → Ni2Al3(s) + 9/4 C(s) + 15/4 CH4(g)", "electronic energy, and free energy at 200, 300 and 400 °C with each gas at 1 bar, in eV": {"rev-vdW-DF2": [-2.68, -4.12, -4.39, -4.65], "r²SCAN+rVV10": [-2.75, -4.18, -4.45, -4.71], "optB88-vdW": [-2.64, -4.08, -4.34, -4.6], "RPBE": [-2.52, -3.95, -4.22, -4.48]}, "agreement": "The functionals agree on the sign at 300 °C, where they differ by up to 0.23 eV, or 5% of its mean size."}}, "decomposition_in_the_gas": {"method": "Single points in Gaussian bases in our DFT code, on PBE0-D3(BJ) structures, for the single steps that a search with the learned potential OrbMol-v2 found likeliest. Saddles have transition-state theory's rates, and bonds that break without one a ceiling, from rejoining at every collision. The rates are for 10 Pa of the vapour in 100 Pa of N2, and are forward ones alone, so less is lost where the products rejoin. Surfaces, chains and routes of several steps aren't counted, and can be far faster. Against 5 measured rates of silanes' and aluminium alkyls' eliminations at high pressure, the rates were off by a mean factor of 18.1 in ωB97M-V, 19.8 in PBE0-D3(BJ) and 86.0 in r²SCAN-D4. As free-energy barriers, in ωB97M-V, 8 differences between them of over 0.2 eV (0.68 on average) were 29% off, and 100% had the right sign. So ωB97M-V missed our pass mark (tenfold, with differences under 50% off and 85% right in sign). No transition metal's rate was checked, nor the slowing at low pressure. These rates aren't in the simulation.", "Ni(acac)2": {"fastest_at_400_°C": "Ni(acac)2 → Ni(acac)(CH3) + CH3C(O)CHCO", "doubts": ["Some of these results are doubtful; see the notes after them."], "log10 of a ceiling on the calculated channels' forward rate per second at 200, 300 and 400 °C": {"ωB97M-V": [-10.2, -6.0, -3.0], "PBE0-D3(BJ)": [-9.4, -5.3, -2.4], "r²SCAN-D4": [-10.0, -4.3, -0.3], "ωB97M(2)": [-12.4, -6.2, -1.9], "CCSD(T)": [-10.5, -4.7, -0.6]}, "notes_on_the_results": {"doubts": ["The fastest channel, Ni(acac)2 → Ni(acac)(CH3) + CH3C(O)CHCO, needs a change of spin, so its real rate may be lower by many powers of ten.", "ωB97M-V's barrier of Ni(acac)2 → Ni(acac)(CH3) + CH3C(O)CHCO is 31 kJ/mol above CCSD(T)'s 192 (both electronic), so the main value is unsure."]}}, "Al(C2H5)3": {"fastest_at_400_°C": "Al(C2H5)3 → AlH(C2H5)2 + C2H4", "log10 of the calculated channels' forward rate per second at 200, 300 and 400 °C": {"ωB97M-V": [-1.5, 1.0, 2.8], "PBE0-D3(BJ)": [-0.8, 1.6, 3.3], "r²SCAN-D4": [0.5, 2.6, 4.2], "ωB97M(2)": [-2.0, 0.6, 2.4], "CCSD(T)": [-1.8, 0.8, 2.6]}}}}, "simulated_growth": {"about": "Simulated every 25 °C. Growth is the metal's atoms a nm² in the last cycle, and counts from 0.15. It's unlimited, as in chemical vapour deposition, if it's over 30 or if a dose of the precursor by itself still deposits over a quarter as much after 200 to 1,900 s of it, on the shared steps, which lack any traps or routes that this cycle's add. That deposit may then still be changing, by tenfold or more. What one reactant deposits otherwise is named at about that share, and etching is a net loss of the metal. Such rates assume an endless supply of gas. Self-limited growth needn't be saturated, since the cycle may clear the residues that stop a reactant by itself. A window is where growth is self-limited, the metal's share of the deposit is within 9 at.% of the film's, the precursor doesn't go on depositing with its residues, and no foreign solid is named. One is named only if it's favoured at the end of every dose (in unlimited growth, of the precursor's), among the elements and the incomplete set of compounds, nearly all binary, that were calculated. The face also has to hold over one atom a nm² of each of its foreign elements, even if only in whole ligands, so a solid may be favoured within a window too. Of several, the one that gains most for each of its atoms is named, though another may be more stable. Wherever growth passed those tests as self-limited, up to five cycles were also run with the precursor's dose 100 times as long, and likewise with that of any co-reactant with Al or Zn. The precursor's part of a deposit is its metal, and that co-reactant's is all the rest. Unless that part was then under 4.5 atoms a nm², or under 7.5 times the usual growth, whole runs followed with the dose 10 and 100 times as long, and one that swings gives its mean. A rise from one length to the next is steep if each usual dose's length adds over 0.15 atoms a nm², and over a quarter of the usual growth. Growth doesn't count as self-limited where that part passes 45 atoms a nm² (80 for the precursor on a metal, with a co-reactant of Si or B, or with one of Al or Zn where the precursor alone deposits under 0.15) with or after a steep rise, even if it then levels off. Where the hundredfold dose gave under 45, but over 13.5 and over 22.5 times the usual growth, a dose 1,000 times as long was run too, which counts only if its own rise is steep. All those runs start from the clean face, which a longer dose can poison sooner, so a rise can be missed. The amounts are given up to 400 °C, and not for the further runs. All four functionals put every checked deposition from a halide, a carbonyl or RuO4 too far uphill, by about half of its enthalpy's mean size, so a lack of growth, or etching, may be false even where they agree.", "doubt": "The precursor's carbon has no sink in the model's main runs, so any that stays shuts the face, and limits the growth by assumption. A lack of deposition by the precursor alone, or a window's upper end, is therefore no sign that it's stable. In the other limit, if its carbon can also become graphite with no barrier, which may be too easy, the precursor alone still stops up to 650 °C in rev-vdW-DF2. Other residues, or fragments that don't reach bare C, can still shut the face, so that is no sign of stability either.", "rev-vdW-DF2": {"outcomes": {"50 to 175 °C": "no growth of NiAl, with solid Al2O3 favoured", "200 °C": "no growth of NiAl, with solid C favoured", "225 °C": "self-limited growth, off the film's composition, with solid C favoured", "250 to 300 °C": "no growth of NiAl, with solid Al2O3 favoured", "325 to 375 °C": "no growth of NiAl, with solid Al2O3 favoured; the co-reactant by itself, from the clean face, goes on depositing its own metal", "400 to 600 °C": "the cycles deposit an excess of the co-reactant's metal, with solid Al2O3 favoured; the co-reactant by itself, from the clean face, goes on depositing its own metal", "625 to 650 °C": "the cycles deposit an excess of the co-reactant's metal, with solid C favoured; the co-reactant by itself, from the clean face, goes on depositing its own metal"}, "°C": [100, 150, 200, 250, 300, 350, 400], "Ni in a cycle": [0.015, 0.034, 0.064, 0.084, 0.088, 0.013, 0], "Al in a cycle": [0, 0, 0.0099, 0.1, 0.13, 0.23, 1.0], "Ni from the precursor alone, with no sink for its carbon": [0, 0.018, 0, 0, 0, 0, 0], "Ni from the precursor alone, if its residues can form solids, and its carbon graphite, with no barrier": [0, 0.019, 0, 0, 0, 0, 0], "atoms from Al(C2H5)3 alone, in one dose after a long exposure of the clean face": [0, 0, 0.011, 0.024, 0.13, 0.6, 2.3], "still_changing_in_the_last_cycle": "150 to 200, 325, 475 to 550 and 625 to 650 °C", "earlier_cycles_that_did_grow_where_the_last_doesn't,_if_ten_or_more": {"175 °C": 12, "200 °C": 22}, "C left in broken ligands by its first dose": [11, 9.0, 7.5, 5.0, 5.5, 5.7, 5.9], "at_200_°C_where_the_cycles_give_no_growth": {"left_on_each_nm2": {"O*": 6.2, "Al(C2H5)(acac)*": 1.3, "C2*": 0.61, "CCCHCC*": 0.49}, "most_limiting_step": "None was confirmed. Making C2H5* → C2H4* + H* ten times faster both ways raises the growth a few cycles later from 0.072 to 0.46, the most of 19 tried that pile up no residue, but that gain fades. Over the last 20 of 200 more cycles the mean growth is 0.092 with that haste, and 0.097 without. No other step was followed so long."}}, "r²SCAN+rVV10": {"outcomes": {"50 °C": "no growth of NiAl, with solid Al2O3 favoured", "75 °C": "no growth of NiAl, with solid C favoured", "100 to 400 °C": "no growth of NiAl, with solid Al2O3 favoured", "425 to 550 °C": "no growth of NiAl, with solid Al2O3 favoured; the co-reactant by itself, from the clean face, goes on depositing its own metal", "575 °C": "the cycles deposit an excess of the co-reactant's metal, with solid Al2O3 favoured; the co-reactant by itself, from the clean face, goes on depositing its own metal", "600 to 650 °C": "the cycles deposit an excess of the co-reactant's metal, with solid Al2O3 favoured"}, "°C": [100, 150, 200, 250, 300, 350, 400], "Ni in a cycle": [0, 0.028, 0, 0, 0, 0, 0], "Al in a cycle": [0, 0, 0, 0.013, 0.0078, 0.015, 0.061], "Ni from the precursor alone, with no sink for its carbon": [0, 0, 0, 0, 0, 0, 0], "Ni from the precursor alone, if its residues can form solids, and its carbon graphite, with no barrier": [0, 0, 0, 0, 0.027, 0, 0], "atoms from Al(C2H5)3 alone, in one dose after a long exposure of the clean face": [0, 0, 0, 0, 0.012, 0.03, 0.14], "still_changing_in_the_last_cycle": "75, 150, 300 to 325, 400, 475 to 500 and 575 to 625 °C", "earlier_cycles_that_did_grow_where_the_last_doesn't,_if_ten_or_more": {"75 °C": 41, "100 °C": 17, "125 °C": 11, "175 °C": 14}, "C left in broken ligands by its first dose": [9.8, 11, 9.9, 7.3, 7.7, 7.6, 7.4], "at_400_°C_where_the_cycles_give_no_growth": {"left_on_each_nm2": {"Al*": 13, "O*": 6.1, "Al(C2H5)*": 4.7, "CCCHCC*": 1.1}}}, "optB88-vdW": {"outcomes": {"50 °C": "no growth of NiAl, with solid Al2O3 favoured", "75 °C": "no growth of NiAl, with solid C favoured", "100 °C": "self-limited growth, off the film's composition, with solid C favoured", "125 °C": "no growth of NiAl, with solid C favoured", "150 °C": "no growth of NiAl, with solid Al2O3 favoured", "175 to 250 °C": "no growth of NiAl, with solid C favoured", "275 to 400 °C": "no growth of NiAl, with solid Al2O3 favoured", "425 to 550 °C": "no growth of NiAl, with solid Al2O3 favoured; the co-reactant by itself, from the clean face, goes on depositing its own metal", "575 to 600 °C": "the cycles deposit an excess of the co-reactant's metal, with solid Al2O3 favoured; the co-reactant by itself, from the clean face, goes on depositing its own metal", "625 to 650 °C": "the cycles deposit an excess of the co-reactant's metal, with solid C favoured; the co-reactant by itself, from the clean face, goes on depositing its own metal"}, "°C": [100, 150, 200, 250, 300, 350, 400], "Ni in a cycle": [0.42, 0.059, 0, 0.011, 0.031, 0.059, 0.011], "Al in a cycle": [0, 0, 0, 0.0072, 0.034, 0.088, 0.081], "Ni from the precursor alone, with no sink for its carbon": [0, 0.011, 0, 0, 0, 0, 0], "Ni from the precursor alone, if its residues can form solids, and its carbon graphite, with no barrier": [0, 0.017, 0, 0, 0, 0.0084, 0], "atoms from Al(C2H5)3 alone, in one dose after a long exposure of the clean face": [0, 0, 0.0062, 0.019, 0, 0.025, 0.13], "still_changing_in_the_last_cycle": "75 to 125, 375 to 400, 475 to 550 and 625 °C", "earlier_cycles_that_did_grow_where_the_last_doesn't,_if_ten_or_more": {"125 °C": 11}, "C left in broken ligands by its first dose": [9.8, 9.5, 7.4, 5.0, 6.0, 6.9, 7.1], "at_75_°C_where_the_cycles_give_no_growth": {"left_on_each_nm2": {"O*": 5.0, "CH3CCCCH3*": 1.9, "Al(C2H5)2*": 0.92, "Ni*": 0.15}, "most_limiting_step": "None was confirmed. Making Ni(acac)2* → Ni(acac)* + acac* ten times faster both ways raises the growth a few cycles later from 0.13 to 0.21, the most of 10 tried that pile up no residue, but that gain fades. Over the last 20 of 200 more cycles the mean growth is 0.17 with that haste, and 0.14 without. No other step was followed so long."}}, "RPBE": {"outcomes": {"50 to 250 °C": "no growth of NiAl", "275 to 625 °C": "no growth of NiAl, with solid C favoured", "650 °C": "no growth of NiAl, with solid C favoured; the co-reactant by itself, from the clean face, goes on depositing its own metal"}, "°C": [100, 150, 200, 250, 300, 350, 400], "Ni in a cycle": [0, 0, 0, 0, 0, 0, 0], "Al in a cycle": [0, 0, 0, 0, 0, 0, 0.009], "Ni from the precursor alone, with no sink for its carbon": [0, 0, 0, 0, 0, 0, 0], "Ni from the precursor alone, if its residues can form solids, and its carbon graphite, with no barrier": [0, 0, 0, 0, 0, 0, 0], "still_changing_in_the_last_cycle": "475 to 650 °C", "C left in broken ligands by its first dose": [0, 0, 0, 0, 0, 0, 0], "at_400_°C_where_the_cycles_give_no_growth": {"left_on_each_nm2": {"C2*": 2.2, "Al*": 0.94, "O*": 0.38, "C*": 0.14}, "most_limiting_step": "The face is still slowly filling with C, of which the doses remove less than they bring."}}, "rev-vdW-DF2, if every adsorbate crowds every other": {"50 to 75 °C": "no growth of NiAl, with solid C favoured", "100 to 650 °C": "no growth of NiAl, with solid Al2O3 favoured"}}, "one_simulated_cycle": {"about": "Cycle 100 of rev-vdW-DF2's simulation at 225 °C, on each nm². Only the largest amounts are given.", "doses": [{"dose": "Ni(acac)2", "gases_given_off_less_taken_up": {"Ni(acac)2(g)": -0.15, "Al(C2H5)3(g)": 0.049}, "left_after_its_purge": {"O*": 5.0, "C2*": 1.1, "Al(acac)*": 1.1, "Al(C2H5)(acac)*": 1.0, "CCCHCC*": 0.59, "Al(C2H5)*": 0.053}, "change_in_solids": {"NiAl(s)": -0.14, "Ni3Al(s)": 0.042, "Ni5Al3(s)": 0.033}}, {"dose": "Al(C2H5)3", "gases_given_off_less_taken_up": {"C2H4(g)": 0.52, "Al(C2H5)3(g)": -0.45, "H2(g)": 0.32, "Al(C2H5)2(acac)(g)": 0.31, "C2H2(g)": 0.041}, "left_after_its_purge": {"O*": 5.0, "C2*": 1.1, "Al(acac)*": 0.99, "Al(C2H5)(acac)*": 0.8, "CCCHCC*": 0.59, "Al(C2H5)*": 0.41}, "change_in_solids": {"NiAl(s)": 0.12, "Ni3Al(s)": -0.041}}]}, "simulated_window_up_to_400_°C": {"rev-vdW-DF2": "none", "r²SCAN+rVV10": "none", "optB88-vdW": "none", "RPBE": "none", "agreement": "No functional has one.", "rev-vdW-DF2, if every adsorbate crowds every other": "none", "self-limited growth, without the window's other conditions": {"rev-vdW-DF2": "225 °C", "r²SCAN+rVV10": "none", "optB88-vdW": "100 °C", "RPBE": "none"}}}